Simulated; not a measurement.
{"formula": "Ti5BSb3", "space_group": "P6_3/mcm", "property": "Mössbauer parameters", "of": {"nucleus": "121Sb"}, "method": {"name": "r²SCAN", "program": "dft", "known_error": "In our tests its isomer shifts missed 16 measured ones by 0.5 mm/s on average, and its quadrupole couplings missed 83 measured ones of various elements, three of them Sb's, by 10% in the median."}, "notes": ["The parameters are for atoms at rest. Velocities are for the γ ray of 37.13 keV. The coupling is eQVzz, for the ground level's tabulated quadrupole moment Q of −543 mb (Stone, IAEA, INDC(NDS)-0833, 2021).", "The isomer shift is against InSb, from the density at the nucleus by a straight line that is fitted to the measured shifts of 16 sites. In our tests that line put InSb itself at +0.47 mm/s, and not at zero. How well it ranks similar crystals hasn't been tested.", "Spin–orbit coupling is left out, which can move the gradients at and beside Sb. In our tests it moved some heavy elements' by next to nothing, and Bi's in Bi₂Se₃ by over half."], "structure": {"cell": {"a": 8.037, "c": 5.403}, "sites": [["Ti", "4d", "1/3", "2/3", 0], ["Ti", "6g", 0.2293, 0, 0.25], ["B", "2b", 0, 0, 0], ["Sb", "6g", 0.6027, 0, 0.25]], "relaxed_in": "r²SCAN", "starting_structure": "a calculated one from the Alexandria database"}, "values": {"sites": {"Sb": {"isomer_shift_mm_per_s": 1.79, "quadrupole_coupling_mm_per_s": 7.0, "Vzz_1e21_V_per_m2": -16.0, "asymmetry": 0.59, "Vzz_axis": "at right angles to c"}}}, "ground_state": {"method": "r²SCAN", "program": "dft", "energy_above_hull_meV_per_atom": 2, "magnetic_order": "none"}, "notes_on_the_results": {"notes": ["By Löwdin's projections, Sb's valence shell holds 1.52 s and 3.74 p electrons, of which the p orbital along the axis of Vzz holds 1.34 electrons, and the two across it 1.20 each on average. These counts move charge from anions to cations, so they compare only between sites with like neighbours, and to about 0.03 electron. In our tests an imbalance of under 0.2 electron followed the gradient poorly. In a few test crystals an s electron was worth about −19 mm/s of shift, and a p electron +1."]}, "run_times": {"this_property": ["r²SCAN single point with electric field gradients (18 atoms, 768 k-points): 11 s on 16 vCPUs (AMD EPYC).", "r²SCAN single point with electric field gradients (18 atoms, 324 k-points): 22 s on 4 vCPUs (AMD EPYC).", "r²SCAN single point (18 atoms, 324 k-points): 37 s on 4 vCPUs (AMD EPYC).", "Together these used 6.9 vCPU-minutes."]}}